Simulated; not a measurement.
{"formula": "Ag2Au7Zn2", "space_group": "P-1", "property": "plasma frequency and Fermi velocity", "method": {"name": "r²SCAN", "program": "The DFT code and BoltzTraP2 26.3.1", "known_error": "In our tests on 28 metals, its plasma frequencies missed the measured ones by 13% in the median and were mostly too high, most of all in the magnets Fe and FeSn, at 1.7 and 2.6 times the measured."}, "notes": ["BoltzTraP2 interpolated the bands from 14078 irreducible k-points. The sums over the Fermi surface are at 300 K, without spin–orbit coupling. The plasma frequency is Drude's, unscreened. All electrons are taken to have one mean free path λ, which isn't calculated. Correlations that make electrons heavier are left out."], "values": {"plasma_frequency_eV": 6.45, "rms_fermi_velocity_1e5_m_per_s": 10.1, "resistivity_times_mean_free_path_1e-16_ohm_m2": 12.6, "lowest_plasma_frequency_eV": 5.87, "highest_plasma_frequency_eV": 6.96, "resistivity_times_mean_free_path_along_best_axis_1e-16_ohm_m2": 10.7, "resistivity_times_mean_free_path_along_worst_axis_1e-16_ohm_m2": 15.2}, "structure": {"cell": {"a": 5.219, "b": 5.557, "c": 7.347, "alpha": 110.06, "beta": 101.03, "gamma": 98.86}, "sites": [["Ag", "2i", 0.297, 0.0536, 0.3813], ["Au", "1a", 0, 0, 0], ["Au", "2i", 0.1734, 0.7668, 0.6429], ["Au", "2i", 0.3159, 0.5114, 0.2861], ["Au", "2i", 0.4605, 0.7611, 0.0261], ["Zn", "2i", 0.1525, 0.3252, 0.7308]], "relaxed_in": "r²SCAN", "starting_structure": "a calculated one from the Alexandria database"}, "ground_state": {"method": "r²SCAN", "program": "dft", "energy_above_hull_meV_per_atom": 57, "magnetic_order": "none"}, "notes_on_the_results": {"notes": ["The plasma frequency is 6.96 eV at 7° from [1−1−1], 6.49 at 17° from [111] and 5.87 at 18° from [01−1], with a root mean square of 6.45. On their own k-mesh, these sums have 0.27 states per eV and atom at the Fermi level.", "The resistivity times λ is 10.7 × 10⁻¹⁶ Ω m² at 6° from [1−1−1], 12.7 at 17° from [111] and 15.2 at 20° from [01−1], with a harmonic mean of 12.6."]}, "run_times": {"this_property": ["r²SCAN single point with band energies, 30 runs (11 atoms, 270 k-points): from 29 s (bands at 218 k-points) to 77 s (bands at 320 k-points) on 16 vCPUs (Intel Xeon), summing to 25 min.", "BoltzTraP2, band interpolation and Boltzmann transport, 3 runs (11 atoms, 5 bands): from 7 s (218 irreducible k-points) to 15 s (1,618 irreducible k-points) on 4 vCPUs (AMD EPYC), summing to 32 s.", "BoltzTraP2, band interpolation and Boltzmann transport, 2 runs (11 atoms, 5 bands): 73 s (4,802 irreducible k-points) and 8.5 min (14,078 irreducible k-points) on 32 vCPUs.", "Together these used 12 vCPU-hours."]}}